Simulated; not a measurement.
{"step": "CH3OH* → CH2OH* + H*", "face": "tetragonal MoSi₂(110)", "about": "Part of a network of reactions for the thermal atomic layer deposition of MoSi2 on itself. The slab was cut from the crystal at rev-vdW-DF2's lattice (a = 3.215, c = 7.867 Å), and is 6.8 Å thick, with its lowest 50% of atoms held and Mo and Si outermost. In rev-vdW-DF2 its surface energy is 8% above that of the lowest face that was tried, (112), at chemical potentials midway between those of the film's equilibria with its two neighbouring solids. In rev-vdW-DF2's tests of this slab with Cl, CO and an adatom, a finer k-mesh than the energies' moved an energy of adsorption by up to 0.005 eV (0.2%), a wider cell (where the site was the same) by 0.007 eV (0.3%), and more held layers by 0.04 eV (2.1%), where the percentages are of those energies' mean size. The film is taken to be this form of the crystal, though it may grow in another, or be amorphous.", "method": "Plane-wave PAW DFT in our DFT code. rev-vdW-DF2 made the structures and vibrations, from starts that learned potentials proposed, and r²SCAN+rVV10, optB88-vdW and RPBE are single points on those structures. optB88-vdW is close kin to rev-vdW-DF2, so their agreement shows little, and RPBE has no dispersion, so it binds large fragments too weakly. A star marks what is adsorbed. Each fragment is alone in its cell on a clean face, where a film that grows is crowded and rough. Energies are electronic, with no zero-point energy unless they say so. The slab is Mo28Si56, with its lowest 42 atoms held, in a cell of 1.25 nm² by 22.5 Å, with a dipole correction. Its k-mesh is 2×2 shifted for structures and 3×3 for energies, which are extrapolated from a Gaussian smearing of 0.2 eV. Each energy had a search for lower electronic states. rev-vdW-DF2's also tested for a magnet, and the other methods have spin only where it found one. Wavenumbers are with the slab held still, so by the reduced mass the stretch of a bond to one of its atoms is too low, by up to about half where that atom is much the lighter. Reactants and products are each at their lowest found, and apart, from runs that aren't among those timed here. Free molecules and solids were relaxed in rev-vdW-DF2 too, in cells and meshes of their own, and each method has one cutoff for them and the slab. Atoms count as bonded within 1.22 times the sum of their covalent radii plus 0.1 Å, and hollows of different stacking aren't told apart.", "search": "The learned potential PET-MAD began 18 scans and 40 guesses with the bonds half made, and refined the lowest, which it also tried at 24 other places. Another learned potential climbed from 32 copies of the lowest tops. DFT tried 4 of the lowest paths, and a lower one may exist. Moves between sites and conformers are taken to be faster than the step. One calculator jumped between all these structures, which is the likely cause of any warning on its trajectory's energy.", "known_errors": ["Against 15 barriers of small molecules on Ru, Rh, Ir and NiAl, derived from measurements (three are those of functionals that match molecular beams, one of them RPBE), the mean absolute error was 0.41 eV (46% of the mean size) in rev-vdW-DF2, 0.50 (55%) in r²SCAN+rVV10, 0.35 (39%) in optB88-vdW and 0.16 (18%) in RPBE. On average rev-vdW-DF2 put the 7 from the gas 0.56 eV (77%) too low, the 5 splittings on the surface 0.29 eV (31%) too low and the 3 recombinations 0.28 eV (22%) too high. In rev-vdW-DF2, 29 differences between them of over 0.2 eV (0.87 on average) were 58% off, and 86% had the right sign. So rev-vdW-DF2 missed our pass mark (0.2 eV and 25%, with differences under 50% off and 85% right in sign). RPBE met it. Trends between faces are barely tested. No measured case had a halogen, a precursor or a large ligand, or was on Mo or a silicide.", "A random 162 steps were searched again on PET-MAD alone, about three times as hard and from another seed. In rev-vdW-DF2 its top was over 0.1 eV lower (about 14% of a typical barrier) in 24, and that much higher in 11. Only 10 of the lower ones were converged saddles that lead to the products, and those were at most 0.5 eV lower.", "As a test of the program alone, VASP made r²SCAN+rVV10 single points on the same structures for 1099 steps of smaller fragments without spin. Its barriers differed from our DFT code's by a mean 0.004 eV (0.6% of their mean size), and by at most 0.03."], "outcome": "The top is a saddle that was converged on DFT's forces, with a negative curvature along its mode. DFT relaxations from its two sides gave the structures before and after it. Those could stop at 0.05 eV/Å, so either may be a shelf and no true minimum.", "top_above_the_reactants_eV": {"rev-vdW-DF2": 1.29, "r²SCAN+rVV10": 1.4, "optB88-vdW": 1.36, "RPBE": 1.33, "range": "0.11 eV, 8% of their mean size (0.11 eV without RPBE)"}, "top_above_the_free_molecule_eV": {"rev-vdW-DF2": 0.41, "r²SCAN+rVV10": 0.44, "optB88-vdW": 0.46, "RPBE": 1.05, "range": "0.64 eV, 108% of their mean size (0.05 eV without RPBE)", "signs": "agree"}, "reaction_energy_eV": {"rev-vdW-DF2": 0.48, "r²SCAN+rVV10": 0.58, "optB88-vdW": 0.46, "RPBE": 0.66, "range": "0.20 eV, 37% of their mean size (0.12 eV without RPBE)", "signs": "agree"}, "rates": {"about": "By transition-state theory, at kT/h over the highest in free energy of the top and the two sides, with no tunnelling, diffusion or count of equivalent paths. Where two fragments meet, a constant is per site, and is to be multiplied by both coverages. The adsorbate's atoms vibrate harmonically on a rigid slab, with imaginary modes and those under 50 cm⁻¹ raised to that, which understates the entropy of what is loosely bound.", "°C": [200, 300, 400], "forward": {"rev-vdW-DF2_zero_point_change_to_the_top_eV": -0.17, "rev-vdW-DF2_prefactor_over_the_top_at_300_°C_per_s": "2.9e+12", "log10_rate_constant_per_s": {"rev-vdW-DF2": [0.6, 2.7, 4.2], "r²SCAN+rVV10": [-0.6, 1.7, 3.3], "optB88-vdW": [-0.2, 2.1, 3.6], "RPBE": [0.1, 2.3, 3.8], "range": [1.2, 1.0, 0.9], "range_without_RPBE": [1.2, 1.0, 0.9]}}, "backward": {"rev-vdW-DF2_zero_point_change_to_the_top_eV": -0.01, "rev-vdW-DF2_prefactor_over_the_top_at_300_°C_per_s": "2.4e+13", "log10_rate_constant_per_s": {"rev-vdW-DF2": [4.8, 6.3, 7.4], "r²SCAN+rVV10": [4.6, 6.2, 7.3], "optB88-vdW": [3.8, 5.5, 6.7], "RPBE": [6.3, 7.5, 8.4], "range": [2.5, 2.0, 1.7], "range_without_RPBE": [1.0, 0.8, 0.7]}}, "from_the_gas": {"about": "Of an ideal gas that is trapped at every collision, and then either leaves or takes this step, on 15 sites a nm².", "collisions_per_site_and_s_at_10_Pa": [14000.0, 13000.0, 12000.0], "log10_chance_per_collision": {"rev-vdW-DF2": [-7.0, -6.3, -5.8], "r²SCAN+rVV10": [-7.4, -6.6, -6.0], "optB88-vdW": [-7.5, -6.7, -6.1], "RPBE": [-13.9, -12.0, -10.6], "range": [6.9, 5.7, 4.8], "range_without_RPBE": [0.5, 0.4, 0.3]}}}, "in_rev-vdW-DF2": {"apart": {"CH3OH*": "O to 1 Mo", "CH2OH*": "C to 1 Si; O to 1 Mo", "H*": "H to 1 Mo"}, "along_the_path": {"before": {"eV_against_the_top_on_the_structures_mesh": -0.81, "parting_C1–H3_Å": 1.14, "bonded": "H to 1 Mo"}, "top": {"eV_against_the_top_on_the_structures_mesh": 0.0, "parting_C1–H3_Å": 1.73, "bonded": "C to 1 Mo; H to 1 Mo and 1 Si"}, "after": {"eV_against_the_top_on_the_structures_mesh": -0.11, "parting_C1–H3_Å": 2.27, "bonded": "C to 1 Mo; H to 1 Mo and 1 Si"}}, "at_the_top": {"bonds_to_the_slab_Å": {"C1–Mo(s)": [2.45], "H3–Mo(s)": [1.77], "H3–Si(s)": [1.84]}, "own_bonds_Å": {"C1–H2": 1.1, "C1–H4": 1.1, "C1–O5": 1.41, "O5–H6": 0.98}, "bader_charge_e": -0.47, "bader_charges_e": {"C1": 0.29, "H2": 0.03, "H3": -0.29, "H4": 0.02, "O5": -1.05, "H6": 0.53}, "work_function_eV": {"clean": 4.45, "with_it": 4.55}, "d_band_centre_of_the_bonded_atoms_when_clean_eV": -0.11, "largest_move_of_a_slab_atom_Å": 0.09, "wavenumbers_cm-1": "575i 59 72 159 231 365 383 597 767 958 1094 1141 1326 1425 1678 2953 3019 3579", "structure_Å": "C1 0.00 0.00 2.40; H2 0.96 -0.03 2.93; H3 0.91 0.87 1.22; H4 -0.52 -0.95 2.55; O5 -0.72 1.10 2.90; H6 -1.64 1.05 2.57; Mo(s) 0.18 -0.15 -0.04; Si(s) 1.89 1.85 -0.01"}}, "notes": ["No barrier was sought between the gas and its adsorbed state."], "run_times": ["a search for a fragment's poses with the learned potential PET-MAD (90 atoms): 319 s on 16 vCPUs (AMD EPYC).", "a search for a step's saddles with the learned potential PET-MAD (90 atoms): 1,511 s on 16 vCPUs (Intel Xeon).", "rev-vdW-DF2 search for a saddle and its ends in our DFT code, with the learned potential PET-MAD choosing the steps, 2 runs (90 atoms): 374 to 1,252 s each on 16 vCPUs (AMD EPYC, Intel Xeon).", "rev-vdW-DF2 relaxation of a slab in our DFT code (84 atoms): 23 s on 16 vCPUs (AMD EPYC).", "rev-vdW-DF2 single point on a slab in our DFT code, with a search for lower electronic states, 3 runs (84 to 90 atoms): 35 to 324 s each on 16 vCPUs (AMD EPYC, Intel Xeon).", "r²SCAN+rVV10 single point on a slab in our DFT code, with a search for lower electronic states, 2 runs (84 to 90 atoms): 251 to 324 s each on 16 vCPUs (Intel Xeon).", "optB88-vdW single point on a slab in our DFT code, with a search for lower electronic states, 2 runs (84 to 90 atoms): 42 to 63 s each on 16 vCPUs (AMD EPYC, Intel Xeon).", "RPBE single point on a slab in our DFT code, with a search for lower electronic states, 2 runs (84 to 90 atoms): 26 to 101 s each on 16 vCPUs (AMD EPYC, Intel Xeon).", "searches for saddles and their ends with a learned potential, and not DFT (90 atoms): 23 s on one shared H100.", "rev-vdW-DF2 force constants of an adsorbate by finite differences in our DFT code (90 atoms): 1,427 s on 16 vCPUs (Intel Xeon)."]}